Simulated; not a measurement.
{"formula": "Ba4LaCrTi4O15", "space_group": "Cmmm", "property": "Bader charges", "method": {"name": "r²SCAN+U (U = 1 eV on Cr and 1.4 eV on Ti), with Bader's analysis of the density", "program": "our DFT code", "known_error": "In our tests on over 100 crystals, our DFT code's and VASP's mean charges of an element differed by 0.01 e in the median, and by about 0.3 e at most, in perchlorates, where our DFT code's match a calculation with all the electrons."}, "notes": ["A Bader charge is not an oxidation state: in a salt it's usually smaller, and in an alloy it also counts how the atoms share the space.", "Our own script averages the atoms' charges, and gives any maximum of the density on a bond between two like atoms of a non-metal or metalloid to those atoms.", "The remaining notes are on the crystal's structure and ground state.", "In our tests on oxides, the gap in r²SCAN with a U missed measured ones by 0.5 eV on average, and was about as often too wide as too narrow.", "r²SCAN+U can choose the wrong magnetic order, or give one to a crystal that really has none."], "values": {"mean_charges_e": {"Ba": 1.57, "La": 2.18, "Cr": 1.88, "Ti": 2.36, "O": -1.32}, "mean_basin_volumes_Å3": {"Ba": 20.2, "La": 17.7, "Cr": 7.5, "Ti": 6.8, "O": 12.0}}, "structure": {"cell": {"a": 5.635, "b": 28.023, "c": 3.975}, "sites": [["Ba", "4i", 0, 0.1996, 0], ["Ba", "4i", 0, 0.4019, 0], ["La", "2a", 0, 0, 0], ["Cr", "2c", 0.5, 0, 0.5], ["Ti", "4j", 0, 0.098, 0.5], ["Ti", "4j", 0, 0.3006, 0.5], ["O", "2b", 0.5, 0, 0], ["O", "4f", 0.25, 0.25, 0.5], ["O", "4i", 0, 0.0958, 0], ["O", "4i", 0, 0.3004, 0], ["O", "8q", 0.2359, 0.0477, 0.5], ["O", "8q", 0.2496, 0.3511, 0.5]], "relaxed_in": "r²SCAN+U (U = 1 eV on Cr and 1.4 eV on Ti)", "starting_structure": "a calculated one from the Alexandria database"}, "ground_state": {"method": "r²SCAN+U", "program": "our DFT code", "energy_above_hull_meV_per_atom": 8, "magnetic_order": "antiferromagnetic"}, "run_times": {"this_property": ["Our DFT code, r²SCAN+U single point with Bader charges (50 atoms, 72 k-points, spin-polarised): 62 s on 16 vCPUs (AMD EPYC)."]}}